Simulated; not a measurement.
{"formula": "Sc2Cr2C3", "space_group": "C2/m", "property": "magnetic ordering temperature, exchange couplings and magnons", "method": {"name": "r²SCAN linear response, with a classical Monte Carlo", "program": "The DFT code and UppASD 6.0.2"}, "notes": ["The spins are turned slightly, with all the electrons free to relax, and the energy is mapped on E = −Σ J e·e over pairs of unit vectors, so a positive J favours parallel spins.", "The model leaves out anisotropy, which can hold a collinear order against a small gain.", "The Curie–Weiss temperature is much rougher than an ordering temperature, and can have the wrong sign where couplings compete.", "A coupling's neighbours are the number of such pairs that an atom of its first site has, on average.", "The remaining notes are on the crystal's structure and ground state.", "r²SCAN puts the magnetic metals Cr, Fe and Co too low in energy beside many of their compounds, so one that has been made can seem unstable, most of all where that element is among its competing phases."], "caution": "Some of these results are doubtful; see the notes after them.", "values": {"neel_temperature_K": null, "mean_field_temperature_K": null, "curie_weiss_temperature_K": 132, "model_keeps_the_order": false, "magnon_bandwidth_meV": null, "mean_spins_with_what_they_induce_μB": {"Cr": 0.51}, "chief_couplings": [{"pair": "Cr–Cr", "distance_Å": 2.6, "neighbours": 2, "spins": "opposed", "J_meV": -2.48}, {"pair": "Cr–Cr", "distance_Å": 3.17, "neighbours": 2, "spins": "parallel", "J_meV": 5.55}, {"pair": "Cr–Cr", "distance_Å": 3.74, "neighbours": 1, "spins": "opposed", "J_meV": 3.28}, {"pair": "Cr–Cr", "distance_Å": 5.27, "neighbours": 2, "spins": "parallel", "J_meV": 1.39}, {"pair": "Cr–Cr", "distance_Å": 5.27, "neighbours": 2, "spins": "opposed", "J_meV": 0.69}, {"pair": "Cr–Cr", "distance_Å": 5.27, "neighbours": 2, "spins": "opposed", "J_meV": 0.15}, {"pair": "Cr–Cr", "distance_Å": 5.42, "neighbours": 4, "spins": "parallel", "J_meV": 2.4}, {"pair": "Cr–Cr", "distance_Å": 6.44, "neighbours": 2, "spins": "opposed", "J_meV": 2.51}, {"pair": "Cr–Cr", "distance_Å": 6.94, "neighbours": 1, "spins": "opposed", "J_meV": 2.23}]}, "structure": {"cell": {"a": 10.368, "b": 3.165, "c": 5.273, "beta": 108.33}, "sites": [["Sc", "4i", 0.386, 0, 0.6867], ["Cr", "4i", 0.1508, 0, 0.8767], ["C", "2a", 0, 0, 0], ["C", "4i", 0.2773, 0, 0.2453]], "relaxed_in": "r²SCAN", "starting_structure": "a calculated one, made by putting other elements into a structure from the Materials Project or the Crystallography Open Database and relaxing it with the learned potential PET-OMat"}, "ground_state": {"method": "r²SCAN", "program": "dft", "energy_above_hull_meV_per_atom": 29, "magnetic_order": "antiferromagnetic", "kind_of_order_is_decided_in_this_method": false}, "notes_on_the_results": {"notes": ["In this calculation it is a metal.", "All of one atom's couplings add up to: Cr +24.7 meV. In such a sum each counts as positive where it favours this order. The model fades them out between 12 and 24 Å, and each sum is of the faded ones, though the chief couplings are given whole. Couplings that aren't listed change these sums markedly. In the model, parallel spins lie 4.7 meV per spin below this order, with the structure held.", "Cooled in UppASD, the model ends in another collinear order, 4.7 meV per spin below this order. That gain is 27.6% of the cooled state's energy. In that state the Cr–Cr pairs at 2.60 Å that are opposed in this order have a mean cosine of +1.00, and the Cr–Cr pairs at 6.44 Å that are opposed in this order have a mean cosine of +1.00.", "In a classical Monte Carlo (UppASD) the cooled state orders at 110 K, against 132 K in mean field. Since that state isn't the collinear order that was calculated, neither of its temperatures is given as a value. Couplings from small turns may not hold so far from the calculated order, so they suggest only that turning some spins would lower it. Moments this small change their size as they turn, which the model leaves out, so the temperatures may be wrong by a factor of two or more.", "The response is on a k-mesh of 1,152 points, with a smearing of 0.1 eV.", "A metal's distant couplings converge slowly. In our test on 142 metals of up to 16 atoms, by the force theorem, a k-mesh 1.5 times as fine, with the couplings faded out by 36 Å, changed the mean-field temperature by a median 1%. It changed those stiffnesses and magnon speeds that we would give as values by a median 3%, and one in ten by over 14%, and it reversed the order's stability against small turns in 9 of the metals.", "The remaining notes are on the crystal's structure and ground state.", "The crystal lies 29 meV per atom above another structure of this formula, one built by analogy with a form of Sc₂V₂C₃, in space group C2/m too but with its atoms arranged differently.", "The magnetic order is undecided, since the lowest states are too close to rank with confidence. DFT often gives a metal weak moments that the real one lacks, so this one's may not be real."]}, "run_times": {"this_property": ["r²SCAN single point (7 atoms, 200 k-points, spin-polarised, light settings): 19 s on 4 vCPUs (AMD EPYC).", "r²SCAN single point with exchange couplings (7 atoms, 1,152 k-points, spin-polarised): 9.8 min on 16 vCPUs (Intel Xeon).", "UppASD, classical Heisenberg Monte Carlo temperature scan with the model's ground state (2 spins and 1,419 couplings per cell, supercells of some thousands of spins): 8.0 min on 4 vCPUs (AMD EPYC).", "Together these used 3.2 vCPU-hours."]}}